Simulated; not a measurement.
{"formula": "SrY3S4", "space_group": "Cmmm", "property": "Bader charges", "method": {"name": "r²SCAN, with Bader's analysis of the density", "program": "our DFT code", "known_error": "In our tests on over 100 crystals, our DFT code's and VASP's mean charges of an element differed by 0.01 e in the median, and by about 0.3 e at most, in perchlorates, where our DFT code's match a calculation with all the electrons."}, "notes": ["Sites are numbered by element in the order of the structure's list, and are given only where an element's atoms differ by 0.05 e or more.", "A Bader charge is not an oxidation state: in a salt it's usually smaller, and in an alloy it also counts how the atoms share the space.", "Our own script averages the atoms' charges, and gives any maximum of the density on a bond between two like atoms of a non-metal or metalloid to those atoms.", "Electrons between the atoms, as in an electride, count as an atom's unless the density has a maximum there."], "values": {"mean_charges_e": {"Sr": 1.39, "Y": 1.77, "S": -1.67}, "charges_of_unlike_sites_e": {"S1": -1.64, "S2": -1.7}, "mean_basin_volumes_Å3": {"Sr": 17.3, "Y": 15.7, "S": 28.6}}, "structure": {"cell": {"a": 8.001, "b": 11.273, "c": 3.964}, "sites": [["Sr", "2a", 0, 0, 0], ["Y", "2b", 0.5, 0, 0], ["Y", "4f", 0.25, 0.25, 0.5], ["S", "4h", 0.2621, 0, 0.5], ["S", "4i", 0, 0.2557, 0]], "relaxed_in": "r²SCAN", "starting_structure": "a calculated one from the Alexandria database"}, "ground_state": {"method": "r²SCAN", "program": "our DFT code", "energy_above_hull_meV_per_atom": 38, "magnetic_order": "none"}, "run_times": {"this_property": ["Our DFT code, r²SCAN single point with Bader charges (8 atoms, 540 k-points): 11 s on 4 vCPUs (AMD EPYC)."]}}